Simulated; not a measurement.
{"formula": "La3TiBi5", "space_group": "P6_3/mcm", "property": "Bader charges", "method": {"name": "r²SCAN+rVV10, with Bader's analysis of the density", "program": "our DFT code", "known_error": "In our tests on over 100 crystals, our DFT code's and VASP's mean charges of an element differed by 0.01 e in the median, and by about 0.3 e at most, in perchlorates, where our DFT code's match a calculation with all the electrons."}, "notes": ["Sites are numbered by element in the order of the structure's list, and are given only where an element's atoms differ by 0.05 e or more.", "A Bader charge is not an oxidation state: in a salt it's usually smaller, and in an alloy it also counts how the atoms share the space.", "Our own script averages the atoms' charges, and gives any maximum of the density on a bond between two like atoms of a non-metal or metalloid to those atoms.", "Electrons between the atoms, as in an electride, count as an atom's unless the density has a maximum there.", "The values leave out spin–orbit coupling."], "values": {"mean_charges_e": {"La": 1.43, "Ti": 1.18, "Bi": -1.1}, "charges_of_unlike_sites_e": {"Bi1": -0.96, "Bi2": -1.19}, "mean_basin_volumes_Å3": {"La": 23.9, "Ti": 13.1, "Bi": 36.2}}, "structure": {"cell": {"a": 9.751, "c": 6.455}, "sites": [["La", "6g", 0.3813, 0, 0.25], ["Ti", "2b", 0, 0, 0], ["Bi", "4d", "1/3", "2/3", 0], ["Bi", "6g", 0.7496, 0, 0.25]], "relaxed_in": "r²SCAN+rVV10", "starting_structure": "a measured one from the Crystallography Open Database"}, "ground_state": {"method": "r²SCAN+rVV10", "program": "our DFT code", "energy_above_hull_meV_per_atom": 0, "magnetic_order": "none"}, "run_times": {"this_property": ["Our DFT code, r²SCAN+rVV10 single point with Bader charges (18 atoms, 200 k-points): 21 s on 16 vCPUs (AMD EPYC)."]}}